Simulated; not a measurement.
{"formula": "LaAlO3", "space_group": "C2/c", "property": "effective masses", "method": {"name": "r²SCAN without spin–orbit coupling or phonons, as the bare bands' conductivity masses, averaged over each edge's carriers at 300 K", "program": "The DFT code and BoltzTraP2 26.3.1"}, "notes": ["A carrier's mass is the harmonic mean over directions.", "The distance to the next band is the least at one k-point, among the states within 0.1 eV of the edge.", "Coordinates of k are in the reciprocal axes of the conventional cell.", "The remaining notes are on the crystal's structure and ground state.", "The gap in r²SCAN is typically 20 to 30% too narrow, by our tests."], "caution": "Some of these results are doubtful; see the notes after them.", "values": {"electron_mass_mₑ": 3.8, "electron_masses_by_direction_mₑ": {"at 4° from the normal to the ab plane": 2.3, "at 4° from a": 5.8, "along b": 5.8}, "electron_density_of_states_mass_mₑ": 5.7, "effective_density_of_conduction_states_at_300_K_per_cm3": 3.4e+20, "conduction_bottom_at": "Γ", "distance_to_the_next_conduction_band_eV": 0.0, "hole_mass_mₑ": 3.6, "hole_masses_by_direction_mₑ": {"along c": 1.9, "normal to the bc plane": 4.0, "along b": 14}, "hole_density_of_states_mass_mₑ": 7.3, "effective_density_of_valence_states_at_300_K_per_cm3": 4.9e+20, "valence_top_at": "near k = (0.57, 0.1, −0.07)", "distance_to_the_next_valence_band_eV": 0.03}, "structure": {"cell": {"a": 10.322, "b": 9.923, "c": 5.814, "beta": 104.21}, "sites": [["La", "4e", 0, 0.0984, 0.25], ["La", "4e", 0, 0.6756, 0.25], ["Al", "8f", 0.2078, 0.4101, 0.2604], ["O", "8f", 0.1184, 0.1124, 0.6588], ["O", "8f", 0.1232, 0.266, 0.1358], ["O", "8f", 0.1551, 0.4726, 0.5145]], "relaxed_in": "r²SCAN", "starting_structure": "a calculated one from the Alexandria database"}, "ground_state": {"method": "r²SCAN", "program": "dft", "energy_above_hull_meV_per_atom": 139, "magnetic_order": "none"}, "notes_on_the_results": {"notes": ["The remaining notes are on the crystal's structure and ground state.", "The crystal lies 139 meV per atom above another structure of this formula, a measured one (COD 1521190) in space group R-3c."], "on_the_method": {"known_error": "We have no test on bands as narrow as its electrons' and holes', whose masses depend strongly on the functional, and whose real carriers often hop as small polarons."}}, "run_times": {"this_property": ["r²SCAN single point with band energies, 6 runs (20 atoms, 36 k-points): from 10 s (bands at 60 k-points) to 26 s (bands at 320 k-points) on 16 vCPUs, summing to 94 s.", "r²SCAN single point with band energies (20 atoms, 36 k-points, bands at 1 k-point): 11 s on 4 vCPUs (Intel Xeon).", "BoltzTraP2, band interpolation and Boltzmann transport (20 atoms, 18 bands, 699 irreducible k-points): 30 s on 4 vCPUs (Intel Xeon).", "Together these used 28 vCPU-minutes."]}}